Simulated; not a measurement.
{"formula": "Ni6GaAs", "space_group": "P4/mmm", "property": "band gap", "method": {"name": "HSE06, without phonons or spin–orbit coupling", "program": "dft", "known_error": "In our tests HSE06 and r²SCAN disagreed on which magnets are half-metals, as on Co₂MnSi and Co₂FeSi, and we have no test of one spin's gap against measurement."}, "notes": ["The run keeps the crystal's symmetry, so it could miss a gap that needs orbitals or charges to order.", "HSE06 exaggerates a metal's splitting of the spins, and can make a half-metal of one that really has no such gap, or no moments."], "caution": "Some of these results are doubtful; see the notes after them.", "structure": {"cell": {"a": 3.534, "c": 7.096}, "sites": [["Ni", "1a", 0, 0, 0], ["Ni", "1b", 0, 0, 0.5], ["Ni", "4i", 0, 0.5, 0.2516], ["Ga", "1c", 0.5, 0.5, 0], ["As", "1d", 0.5, 0.5, 0.5]], "relaxed_in": "r²SCAN", "starting_structure": "a calculated one, made by putting other elements into a structure from the Materials Project or the Crystallography Open Database and relaxing it with the learned potential PET-OMat"}, "values": {"band_gap_eV": 0.0, "gap_of_one_spin_eV": 0.57, "sizes_of_the_largest_moments_within_atomic_spheres_μB": {"Ni": 0.77}}, "ground_state": {"method": "r²SCAN", "program": "dft", "energy_above_hull_meV_per_atom": 25, "band_gap_eV": 0.0, "magnetic_order": "ferromagnetic", "kind_of_order_is_decided_in_this_method": false}, "notes_on_the_results": {"notes": ["It is a half-metal in HSE06: the minority spin has a gap of 0.57 eV, with the Fermi level about 0.5 eV above the gap's lower edge.", "In r²SCAN it isn't a half-metal.", "HSE06's run for the gap ends with other moments than the ground state's: the net moment per formula unit goes from 0.46 to 4.00 μB and the moment on one Ni goes from 0.09 to 0.77 μB.", "The remaining notes are on the crystal's structure and ground state.", "The magnetic order is undecided, since the lowest states are too close to rank with confidence. DFT often gives a metal weak moments that the real one lacks, so this one's may not be real."]}, "run_times": {"this_property": ["HSE06 single point with band energies (8 atoms, 216 k-points, bands at 6 k-points, spin-polarised): 11 min on 16 vCPUs (AMD EPYC)."]}}